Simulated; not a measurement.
{"material": "A free film of anatase (I4₁/amd) TiO2 with (101) faces, 4 layers of cations thick, in a 2×1 cell, at its crystal's own lattice, with 2 × (NH3 taken up) on each face of the cell", "series": ["A free film of anatase (I4₁/amd) TiO2 with (101) faces, 4 layers of cations thick, in a 2×1 cell, at its crystal's own lattice, with both faces ended alike. What changes is the ending.", "A free film of anatase (I4₁/amd) TiO2 with (101) faces, 4 layers of cations thick, in a 2×1 cell, at its crystal's own lattice, with n × (NH3 taken up) on each face of the cell. What changes is the number n."], "method": "Plane-wave PAW DFT in VASP 6.6.1, with static nuclei and a 600 eV cutoff, on a neutral periodic film of Ti16O32H12N4 with 14 Å of vacuum and a dipole correction. It was cut from the crystal's r²SCAN+rVV10 structure (indexed on a cell of 3.775, 3.775 and 9.530 Å at 90.0°, 90.0° and 90.0°), with a face of 7.549 × 5.462 Å at 69.8°. Energies are on a 1×3 k-mesh that is shifted off Γ. Levels are on a 2×2 one with Γ, which can miss a band's edge, and so are HSE06's energies, as differences from r²SCAN+rVV10's. One-shot HSE06 is HSE06's energy and levels on r²SCAN+rVV10's orbitals, without self-consistency. There is no vibrational energy, substrate or electrode. The learned potential PET-MAD, with an electrostatic term of ours, relaxed 820 arrangements of a face on 2 cuts of the crystal, with the inside held, and then 55 whole films. With its steps, r²SCAN+rVV10 relaxed 4 structures, and this is the lowest that keeps the phase. The others ended +1.42, +1.46 and +1.51 eV from it. No larger cell was searched, and no other phase unless the film fell into it. Its cations were cut only as they can be in the face's smallest cell. Every atom was free, with no symmetry. The other functionals' values are single points on that structure and on its crystal's. By our own marks, a film keeps its phase if at most a twentieth of its middle layers' bonds break, as few are new, and as vectors they lie within 0.35 Å of the crystal's on average. A bond that moves by over 1.2 Å counts as broken.", "known_errors": ["r²SCAN+rVV10's adsorption energies of water, with no vibrations, against 10 heats measured on oxides' powders: 39% off on average (our mark is 25%), and 10 are too large in size; the changes between them are 59% off (mark 50%), and 26 of 33 go the right way. This missed our marks.", "r²SCAN+rVV10's adsorption energies of water and ammonia, with no vibrations, against 6 from thermal desorption off single faces of TiO2 and MgO: 24% off on average (our mark is 25%), and 5 are too large in size; the changes between them are 40% off (mark 50%), and 6 of 6 go the right way. This met our marks.", "r²SCAN+rVV10's surface energies with water, against 7 measured on powders: 62% off on average (our mark is 25%), and 0 are too large in size; the changes between them are 92% off (mark 50%), and 13 of 17 go the right way. This missed our marks.", "The crystals' ionisation energies in HSE06, one-shot or self-consistent, against 9 from photoemission on oxides and GaN: 7% off on average (our mark is 10%), and 3 are too large in size; the changes between them are 71% off (mark 50%), and 24 of 27 go the right way. This missed our marks.", "A search with twice the effort, from another seed, found a lower form, by over 0.02 J/m², in 3 of 34 films with an ending or moved ions that keep their phase. The largest gain was 0.09 J/m², or 8% of their mean surface energy.", "The records give the forms so found, but a film with no such start may have missed as much.", "With hydrogen on the faces, the levels depend on which of several nearly tied arrangements is lowest. In 33 of our first 94 watered films with several forms, those within 0.1 eV of each other differed by over 0.5 eV in the vacuum's step, and by up to 1.9 eV, or 30% of an ionisation energy.", "In PBEsol, Quantum ESPRESSO's energies for each area differ from VASP's by 1.1% on average, in 82 of our bare films.", "On average over the 83 of our bare TiO2 films that had both, one-shot HSE06 differs from self-consistent HSE06 by 1.2% in the energy for each area, -0.04 eV (-0.4%) in the ionisation energy and +0.40 eV (+10.1%) in the gap.", "All these functionals put the anatase, brookite and α-PbO₂-type crystals under rutile, but calorimetry has the first two 27 and 7 meV per cation over it (Ranade et al., 2002), so comparisons of TiO2's phases are biased against rutile."], "thickness_at_the_crystal's_density_nm": 1.4, "r²SCAN+rVV10_phase": "Of the 60 bonds that its middle has as cut, it has broken 0, and it has made 0 new. As vectors they lie 0.07 Å from the crystal's. The coordination there is 5.9. So it keeps its phase.", "energies": {"about": "The film's energy over that of its crystal and the gases, for the area of its two faces, so it's their mean. The cell takes up 4 NH3, as free molecules at 0 K.", "surface_energy_J_per_m2": {"r²SCAN+rVV10": -0.037, "r²SCAN": -0.082, "PBEsol": -0.129, "LDA": -0.198, "one-shot HSE06": -0.038}, "the_compound's_usual_phase": "rutile (P4₂/mnm)", "the_film's_energy_over_that_phase's_crystal_and_the_gases_meV_per_cation": {"r²SCAN+rVV10": -15.6, "r²SCAN": -67.1, "PBEsol": -102.4, "LDA": -95.6, "one-shot HSE06": -102.1}, "its_own_crystal's_part_of_that_meV_per_cation": {"r²SCAN+rVV10": -4.3, "r²SCAN": -42.5, "PBEsol": -63.4, "LDA": -35.8, "one-shot HSE06": -90.5}, "coverage": "5.17 × (NH3 taken up) per nm²", "energy_of_the_change_from_the_bare_film_eV": {"for": "each (NH3 taken up)", "r²SCAN+rVV10": -1.064, "r²SCAN": -0.903, "PBEsol": -0.861, "LDA": -1.183, "one-shot HSE06": -0.741, "methods_agree_on_the_sign": "yes"}}, "r²SCAN+rVV10_stress": {"about": "The film's stress beyond its crystal's, as the mean of its two faces. It's positive where a face would shrink, and x is along the cell's first axis.", "surface_stress_N_per_m": {"xx": 1.67, "yy": 2.15, "xy": 0.02}}, "levels_eV": {"the_top's_vacuum_over_the_bottom's": {"r²SCAN+rVV10": 0.01, "r²SCAN": 0.01, "PBEsol": 0.01, "LDA": 0.01}, "about_the_edges": "Against the vacuum beside each face. The film's own edges are its last filled and first empty levels, wherever in the film they lie. The crystal's edges are those of the bulk, placed by the mean potential at the middle layers' cations, so they leave out surface states and confinement.", "the_film's_own_edges": {"r²SCAN+rVV10": {"top": {"ionisation_energy": 4.69, "electron_affinity": 2.04}, "bottom": {"ionisation_energy": 4.69, "electron_affinity": 2.04}, "gap": 2.65}, "one-shot HSE06": {"top": {"ionisation_energy": 5.39, "electron_affinity": 1.21}, "bottom": {"ionisation_energy": 5.38, "electron_affinity": 1.21}, "gap": 4.17}}, "the_crystal's_edges": {"r²SCAN+rVV10": {"top": {"ionisation_energy": 4.73, "electron_affinity": 2.19}, "bottom": {"ionisation_energy": 4.73, "electron_affinity": 2.18}, "gap": 2.54}, "one-shot HSE06": {"top": {"ionisation_energy": 5.43, "electron_affinity": 1.38}, "bottom": {"ionisation_energy": 5.43, "electron_affinity": 1.37}, "gap": 4.06}}, "change_in_the_crystal's_ionisation_energy_from_the_bare_film_as_the_faces'_mean": {"r²SCAN+rVV10": -3.01, "one-shot HSE06": -3.01, "methods_agree_on_the_sign": "yes"}}, "r²SCAN+rVV10_structure": {"about": "Coordinations are Hoppe's effective ones, with their weighted bond lengths. An anion's charge is Bader's, with its hydrogens'. A face's anions are those down to 1.2 Å under its outer layer of cations.", "space_group_within_0.05_A": "P1", "its_cut_leaves_two_like_faces": true, "the_crystal": {"coordination": 6.0, "bond_A": 1.945, "bader_charge_e": 2.36, "anions": ["8 O on 3 cations at 1.95 Å, -1.18 e"]}, "layers_of_cations_from_the_top": {"coordination": [5.5, 5.9, 5.9, 5.5], "bond_A": [1.943, 1.944, 1.944, 1.943], "bader_charge_e": [2.32, 2.36, 2.36, 2.32]}, "spacings_between_them_A": [3.523, 3.497, 3.523], "their_changes_from_the_crystal's_percent": [0.4, -0.4, 0.4], "each_face's_anions_and_any_foreign_ones_inside": {"top": ["2 NH3 on 1 cation at 2.33 Å, +0.06 e", "2 O on 2 cations at 1.88 Å, -1.13 e", "5 O on 3 cations at 1.97 Å, -1.20 e"], "bottom": ["2 NH3 on 1 cation at 2.33 Å, +0.06 e", "2 O on 2 cations at 1.88 Å, -1.13 e", "5 O on 3 cations at 1.97 Å, -1.20 e"]}, "cell_A": [[7.549, 0.0, 0.0], [1.887, 5.125, 0.0], [0.0, 0.0, 31.1]], "fractional_positions": {"H": "0.1519 0.3878 0.7750; 0.5412 0.4220 0.7665; 0.7719 0.3494 0.7636; 0.3164 0.1790 0.7445; 0.1048 0.1717 0.7436; 0.6734 0.1536 0.7413; 0.6832 0.2998 0.2584; 0.0735 0.2772 0.2563; 0.2873 0.2763 0.2559; 0.6258 0.0653 0.2351; 0.8474 0.0524 0.2349; 0.2322 0.0651 0.2250", "N": "0.6565 0.3438 0.7477; 0.1782 0.2969 0.7461; 0.2105 0.1551 0.2540; 0.7267 0.1043 0.2523", "O": "0.0352 0.8665 0.7074; 0.5358 0.8714 0.7068; 0.8896 0.4458 0.6835; 0.3897 0.4480 0.6827; 0.7108 0.1638 0.6594; 0.2106 0.1619 0.6592; 0.0684 0.7249 0.6311; 0.5699 0.7271 0.6306; 0.9619 0.1550 0.5945; 0.4626 0.1562 0.5941; 0.3183 0.7297 0.5655; 0.8184 0.7296 0.5654; 0.1407 0.4402 0.5474; 0.6406 0.4408 0.5471; 0.9980 0.0117 0.5185; 0.4970 0.0126 0.5182; 0.8912 0.4386 0.4819; 0.3905 0.4395 0.4816; 0.7478 0.0104 0.4530; 0.2477 0.0112 0.4527; 0.5700 0.7217 0.4347; 0.0702 0.7214 0.4346; 0.9260 0.2950 0.4060; 0.4269 0.2964 0.4057; 0.8188 0.7242 0.3696; 0.3195 0.7265 0.3690; 0.1784 0.2894 0.3408; 0.6780 0.2879 0.3407; 0.9991 0.0037 0.3172; 0.4993 0.0054 0.3167; 0.8541 0.5805 0.2934; 0.3549 0.5847 0.2927", "Ti": "0.1161 0.5412 0.6819; 0.6163 0.5445 0.6813; 0.9796 0.0843 0.6578; 0.4793 0.0879 0.6572; 0.0491 0.8057 0.5688; 0.5493 0.8060 0.5684; 0.9094 0.3657 0.5441; 0.4089 0.3670 0.5438; 0.9793 0.0844 0.4563; 0.4790 0.0854 0.4560; 0.8391 0.6451 0.4317; 0.3391 0.6457 0.4313; 0.9094 0.3638 0.3428; 0.4092 0.3669 0.3424; 0.7730 0.9070 0.3189; 0.2730 0.9101 0.3182"}}, "run_times": ["a crystal's r²SCAN+rVV10 relaxation in VASP, with steps from PET-MAD, 2 runs (6 atoms): 218 to 370 s each on 8 vCPUs (AMD EPYC, Intel Xeon).", "a search of the faces with the learned potential PET-MAD, 7 runs (24 to 64 atoms): 86 to 368 s each on 16 vCPUs (AMD EPYC, Intel Xeon).", "a film's r²SCAN+rVV10 relaxation in VASP, with steps from PET-MAD, 5 runs (24 to 64 atoms): 481 to 2,116 s each on 16 vCPUs (AMD EPYC, Intel Xeon).", "relaxations with the learned potential PET-MAD, 3 runs (24 to 64 atoms): 19 to 57 s each on 8 vCPUs (AMD EPYC).", "a film's single points in VASP, in r²SCAN+rVV10, r²SCAN, PBEsol and the LDA, with Bader's charges by critic2, 2 runs (24 to 64 atoms): 494 to 2,083 s each on 16 vCPUs (AMD EPYC, Intel Xeon).", "a film's one-shot HSE06 single point in VASP, after one in r²SCAN+rVV10, 2 runs (24 to 64 atoms): 247 to 995 s each on 16 vCPUs (AMD EPYC, Intel Xeon).", "a crystal's single points in VASP, in r²SCAN+rVV10, r²SCAN, PBEsol and the LDA, with Bader's charges by critic2, 4 runs (6 to 12 atoms): 102 to 302 s each on 8 vCPUs (AMD EPYC, Intel Xeon).", "a crystal's one-shot HSE06 single point in VASP, after one in r²SCAN+rVV10, 4 runs (6 to 12 atoms): 72 to 351 s each on 8 vCPUs (AMD EPYC, Intel Xeon).", "a film's HSE06 single point in VASP, after one in r²SCAN+rVV10 (24 atoms): 4,934 s on 16 vCPUs (AMD EPYC).", "a crystal's HSE06 single point in VASP, after one in r²SCAN+rVV10 (6 atoms): 1,306 s on 16 vCPUs (AMD EPYC).", "a molecule's r²SCAN+rVV10 relaxation in VASP, and its single points in the other functionals (4 atoms): 344 s on 16 vCPUs (Intel Xeon)."]}